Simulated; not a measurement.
{"formula": "CaV2Al20", "space_group": "Fd-3m", "property": "optical response and colour of a metal", "method": {"name": "r²SCAN", "program": "dft", "known_error": "In our tests on 21 metals, its reflectance near 633 nm missed the measured one by 4 percentage points in the median, but by 19 to 28 in copper, TiN and AuAl₂, and in an earlier test by 38 in VN."}, "notes": ["The spectrum is that of independent particles, without local fields or spin–orbit coupling. The free electrons' damping isn't calculated, but taken as 0.1 eV. The transitions between bands are smeared by 0.1 eV, and their lifetimes, which would smooth peaks and dips, are left out.", "A reflectance is a flat surface's at normal incidence, and the colour is that of its mirror reflection in daylight. They and ε are means over polarisations. The film is free-standing and has that mean ε, and the sunlight is AM1.5G. The sphere is far smaller than the wavelength, and a value for a range is a mean over photon energy. The dip is the lowest clear local minimum from 390 to 750 nm, and its place is only rough.", "The lowest plasmon is taken as the first energy at which ε₁ rises through zero with an ε₂ under 2, or under 5 if that zero is sharp. The strongest peak of energy loss can lie far higher. Over 8 eV ε₁ often grazes zero, so the plasmon can be many eV wide, and another zero could have counted. Its energy hasn't been tested against measurement."], "structure": {"origin_choice": 2, "cell": {"a": 14.428}, "sites": [["Ca", "8a", 0.125, 0.125, 0.125], ["V", "16d", 0.5, 0.5, 0.5], ["Al", "16c", 0, 0, 0], ["Al", "48f", 0.4862, 0.125, 0.125], ["Al", "96g", 0.059, 0.059, 0.3254]], "relaxed_in": "r²SCAN", "starting_structure": "a guess, made by putting other elements into another crystal's structure, and relaxing or resizing it with learned potentials"}, "values": {"unscreened_plasma_energy_of_free_electrons_eV": 2.79, "lowest_plasmon_eV": 16.12, "interband_onset_eV": null, "reflectance_percent": {"450 nm": 68, "550 nm": 67, "633 nm": 67, "650 nm": 68}, "permittivity_at_633_nm": {"ε1": -9.5, "ε2": 32}, "dip_in_reflectance": {"wavelength_nm": 610, "reflectance_percent": 66}, "interband_ε2": {"0.5 eV": 107, "0.75 eV": 111, "1 eV": 102, "1.25 eV": 63, "1.5 eV": 49, "2 eV": 32, "3 eV": 22, "5 eV": 6.7}, "plasmonic_quality_−ε1/ε2_at_633_nm": 0.29, "colour_CIELAB": {"L*": 85, "a*": -1, "b*": 0, "C*": 1}, "sunlight_absorbed_by_an_opaque_piece_percent": 29, "daylight_through_a_10_nm_film_percent": 12, "absorption_of_a_small_sphere_in_water_um2_per_um3": {"400 to 700 nm": 8.9, "700 to 1350 nm": 2.5}, "mean_interband_ε2_from_800_to_2500_nm": 86}, "ground_state": {"method": "r²SCAN", "program": "dft", "energy_above_hull_meV_per_atom": 0, "magnetic_order": "none"}, "notes_on_the_results": {"notes": ["The mean ε₁ first rises through zero at 0.40 eV, but with an ε₂ of 133 that is too damped to count as a plasmon. The lowest zero that is sharp, or has little loss, is the plasmon at 16.12 eV.", "The mean ε₂ of the transitions between bands is already over 1 at 0.3 eV, the lowest energy that is looked at, so no onset is given. A clear window, in which it stays under 1 just above the plasmon, is looked for only where the plasmon lies under 5 eV.", "The absorption of a small sphere of it in water has no strong, clear peak between 0.5 and 5 eV, but rises to 44 μm² per μm³ by 5 eV. The sphere's plasmon needs ε₁ near −3.5 and a small ε₂."]}, "run_times": {"this_property": ["r²SCAN single point with independent-particle optics (46 atoms, 5×5×5 k-mesh, 351 bands, k·p interpolation between the k-points): 44 s on 16 vCPUs (AMD EPYC)."]}}